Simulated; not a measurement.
{"formula": "Na2MnRuO6", "space_group": "P2_1/c", "property": "band gap", "method": {"name": "HSE06, without phonons or spin–orbit coupling", "program": "dft", "known_error": "In our tests on 44 magnetic insulators of 3d metals, HSE06 missed the measured gap, mostly an edge of absorption, by 0.7 eV on average, and was usually too wide."}, "notes": ["The least direct gap is taken within one spin.", "HSE06's band edges were sought on its k-mesh, at points where the ground state's bands lie at or near their edges, and where its own levels pointed to a narrower gap. So a place that symmetry doesn't fix is usually taken from those bands, and is only rough.", "An atomic sphere holds only a third to three quarters of a 4d or 5d ion's spin.", "Coordinates of k are in the reciprocal axes of the conventional cell.", "The remaining notes are on the crystal's structure and ground state.", "r²SCAN+U can choose the wrong magnetic order, or give one to a crystal that really has none."], "caution": "Some of these results are doubtful; see the notes after them.", "structure": {"cell": {"a": 5.209, "b": 5.256, "c": 9.063, "beta": 125.09}, "sites": [["Na", "4e", 0.2559, 0.0356, 0.7494], ["Mn", "2a", 0, 0, 0], ["Ru", "2d", 0.5, 0, 0.5], ["O", "4e", 0.1787, 0.0114, 0.2486], ["O", "4e", 0.2408, 0.7095, 0.0351], ["O", "4e", 0.3277, 0.207, 0.0363]], "relaxed_in": "r²SCAN+U (U = 1.7 eV on Mn)", "starting_structure": "a calculated one from the Open Quantum Materials Database"}, "values": {"band_gap_eV": 0.57, "gap_type": "indirect", "valence_top_at": "near k = (0.5, 0.39, −0.58)", "conduction_bottom_at": "near k = (0.28, 0.06, −0.69)", "least_direct_gap_eV": 0.78, "least_direct_gap_at": "near k = (0.4, 0.01, −0.27)", "sizes_of_the_largest_moments_within_atomic_spheres_μB": {"Mn": 2.5, "Ru": 1.04, "O": 0.13}}, "ground_state": {"method": "r²SCAN+U", "program": "dft", "energy_above_hull_meV_per_atom": 98, "band_gap_eV": 0.0, "magnetic_order": "ferrimagnetic"}, "notes_on_the_results": {"notes": ["Both edges belong to the minority spin.", "HSE06 can hold up moments and open a false gap in a compound of a 4d or 5d metal that is really a metal, as many ruthenates and molybdates are.", "The structure was relaxed as a metal's, since r²SCAN+U leaves it no gap.", "The remaining notes are on the crystal's structure and ground state.", "The crystal comes out as a metal with its U, which suits insulators: a U favours moments, and an order of charges or orbitals that would open a gap can be missed.", "The ground state leaves out spin–orbit coupling, which is strong on Ru, and can change or remove the moments, and with them the order and any gap."]}, "run_times": {"this_property": ["HSE06 single point with band energies, 4 runs (20 atoms, 80 k-points, spin-polarised): from 1.8 min to 4.3 min (both of those: bands at 14 k-points) on 16 vCPUs, summing to 12 min.", "PBEsol+U single point, 7 runs (20 atoms, 18 k-points, spin-polarised): 10 to 20 s each on 4 vCPUs (Intel Xeon), summing to 2.0 min.", "PBEsol+U search for the lowest filling of the orbitals (20 atoms, 18 k-points, spin-polarised, light settings): 2.1 min on 4 vCPUs (Intel Xeon).", "Together these used 3.6 vCPU-hours."]}}